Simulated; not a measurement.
{"formula": "LiPaNi4", "space_group": "F-43m", "property": "optical response and colour of a metal", "method": {"name": "r²SCAN", "program": "dft", "known_error": "In our tests on 21 metals, its reflectance near 633 nm missed the measured one by 4 percentage points in the median, but by 19 to 28 in copper, TiN and AuAl₂, and in an earlier test by 38 in VN."}, "notes": ["The spectrum is that of independent particles, without local fields or spin–orbit coupling. The free electrons' damping isn't calculated, but taken as 0.1 eV. The transitions between bands are smeared by 0.1 eV, and their lifetimes, which would smooth peaks and dips, are left out.", "A reflectance is a flat surface's at normal incidence, and the colour is that of its mirror reflection in daylight. They and ε are means over polarisations. The film is free-standing and has that mean ε, and the sunlight is AM1.5G. The sphere is far smaller than the wavelength, and a value for a range is a mean over photon energy. The dip is the lowest clear local minimum from 390 to 750 nm, and its place is only rough.", "Correlation, which makes the electrons of a narrow f band heavier, is left out, so the real plasma energies are probably lower. r²SCAN misplaces the f levels of Pa, so the transitions from or to them are unreliable.", "The lowest plasmon is taken as the first energy at which ε₁ rises through zero with an ε₂ under 2, or under 5 if that zero is sharp. The strongest peak of energy loss can lie far higher. Over 8 eV ε₁ often grazes zero, so the plasmon can be many eV wide, and another zero could have counted. Its energy hasn't been tested against measurement.", "The remaining notes are on the crystal's structure and ground state.", "Few compounds of Pa have been made, so a missing competing phase is likelier than usual.", "DFT can miss strong correlation in the 5f bands of protactinium, so the real states at the Fermi level may be quite different."], "structure": {"cell": {"a": 6.83}, "sites": [["Li", "4a", 0, 0, 0], ["Pa", "4c", 0.25, 0.25, 0.25], ["Ni", "16e", 0.6261, 0.6261, 0.6261]], "relaxed_in": "r²SCAN", "starting_structure": "a calculated one from the Open Quantum Materials Database"}, "values": {"unscreened_plasma_energy_of_free_electrons_eV": 1.54, "lowest_plasmon_eV": 10.5, "interband_onset_eV": null, "reflectance_percent": {"450 nm": 58, "550 nm": 54, "633 nm": 56, "650 nm": 57}, "permittivity_at_633_nm": {"ε1": 1.3, "ε2": 25}, "dip_in_reflectance": {"wavelength_nm": 550, "reflectance_percent": 54}, "interband_ε2": {"0.5 eV": 125, "0.75 eV": 55, "1 eV": 37, "1.25 eV": 23, "1.5 eV": 37, "2 eV": 24, "3 eV": 18, "5 eV": 9.3}, "colour_CIELAB": {"L*": 79, "a*": 1, "b*": -2, "C*": 2}, "sunlight_absorbed_by_an_opaque_piece_percent": 41, "daylight_through_a_10_nm_film_percent": 18, "absorption_of_a_small_sphere_in_water_um2_per_um3": {"400 to 700 nm": 12, "700 to 1350 nm": 3.9}, "mean_interband_ε2_from_800_to_2500_nm": 48}, "ground_state": {"method": "r²SCAN", "program": "dft", "energy_above_hull_meV_per_atom": 0, "magnetic_order": "none"}, "notes_on_the_results": {"notes": ["The mean ε₁ first rises through zero at 1.11 eV, but with an ε₂ of 24 that is too damped to count as a plasmon. The lowest zero that is sharp, or has little loss, is the plasmon at 10.50 eV.", "Up to 8 eV, the mean ε₂ of the transitions between bands has a local peak of 38 at 1.6 eV. It is already over 1 at 0.3 eV, the lowest energy that is looked at, so no onset is given. A clear window, in which it stays under 1 just above the plasmon, is looked for only where the plasmon lies under 5 eV.", "The absorption of a small sphere of it in water has no strong, clear peak between 0.5 and 5 eV, but rises to 56 μm² per μm³ by 5 eV. The sphere's plasmon needs ε₁ near −3.5 and a small ε₂."]}, "run_times": {"this_property": ["r²SCAN single point with independent-particle optics (6 atoms, 9×9×9 k-mesh, 104 bands, k·p interpolation between the k-points): 82 s on 4 vCPUs (Intel Xeon)."]}}